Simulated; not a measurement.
{"formula": "Al2O3", "space_group": "R-3", "property": "band gap", "method": {"name": "HSE06, without phonons or spin–orbit coupling, but for the values that name the coupling", "program": "dft"}, "notes": ["HSE06's band edges were sought on its k-mesh, at points where the ground state's bands lie at or near their edges, and where its own levels pointed to a narrower gap. So a place that symmetry doesn't fix is usually taken from those bands, and is only rough.", "Coordinates of k are in the reciprocal axes of the conventional cell."], "values": {"band_gap_eV": 7.87, "gap_type": "indirect, but nearly direct", "valence_top_at": "near k = (0.02, 0.16, 0)", "conduction_bottom_at": "Γ", "least_direct_gap_eV": 7.9, "least_direct_gap_at": "Γ", "band_gap_with_spin_orbit_eV": 7.87}, "measured": ["Measured on Al2O3 (R-3c): band gap 9.0 eV.", "Measured on Al2O3 (R-3c): band gap 8.8 eV.", "Measured on Al2O3 (α, R-3c): band gap 8.8 eV (direct).", "Measured on Al2O3 (α (corundum), R-3c): band gap 9.0 eV (approximate value).", "Measured on Al2O3 (corundum, R-3c): band gap 9.1 eV (300 K, normal-incidence specular reflectance)."], "structure": {"cell": {"a": 4.802, "c": 13.406}, "sites": [["Al", "3a", 0, 0, 0], ["Al", "3b", 0, 0, 0.5], ["Al", "6c", 0, 0, 0.1932], ["O", "18f", 0.0119, 0.3124, 0.0918]], "relaxed_in": "r²SCAN", "starting_structure": "a calculated one from the Alexandria database"}, "ground_state": {"method": "r²SCAN", "program": "dft", "energy_above_hull_meV_per_atom": 79, "band_gap_eV": 6.88, "magnetic_order": "none"}, "notes_on_the_results": {"notes": ["At their nearest, the two edges' k-points lie 0.25 Å⁻¹ apart.", "Spin–orbit coupling doesn't change the gap in r²SCAN on this structure, and so is taken not to change HSE06's.", "The remaining notes are on the crystal's structure and ground state.", "The crystal lies 79 meV per atom above another structure of this formula, a measured one (COD 2300448) in space group R-3c."], "on_the_method": {"known_error": "In our tests on 19 crystals other than halides to which it gave over 6 eV, HSE06 missed the measured gap, mostly an edge of absorption, by 0.65 eV on average, and was usually too narrow."}}, "run_times": {"this_property": ["HSE06 single point with band energies, 2 runs (10 atoms, 4×4×4 k-mesh, bands at 1 k-point): 9 s each on 16 vCPUs (Intel Xeon).", "r²SCAN+SOC single point with band energies (10 atoms, 100 k-points, with a search for the band edges over many further k-points): 8 s on 16 vCPUs (Intel Xeon).", "Together these used 6.9 vCPU-minutes.", "Of these, the runs added for a study of the band edges with spin–orbit coupling (methods run: r²SCAN+SOC) used 2.1 vCPU-minutes.", "A calculation may also rest on runs that weren't added for it."]}}